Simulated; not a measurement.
{"formula": "BaPt(AsO4)2", "space_group": "C2/m", "property": "relaxed structure and formation energy", "method": {"name": "r²SCAN", "program": "dft", "known_error": "On oxides and halides in our tests, it missed measured formation enthalpies by 0.07 eV per atom and volumes by 1% on average. Its competing phases and elements may have used one too. Put on one zero, their energies agreed within 0.13 meV per atom in nine of ten, but about one magnetic run in fifty ended in another state."}, "notes": ["A learned potential took the relaxation's first steps, and DFT finished it. No distortion of lower symmetry was looked for, except any that an order of spins or orbitals brings, so the crystal may be unstable against one.", "The values with spin–orbit coupling rest on a further run, with no atom moved. All the others leave it out.", "The hull is built from a list of measured and predicted phases of these elements, in the same method. Most of those were relaxed by a learned potential and then loosely by DFT, which in a few left the potential's cell as it was.", "In our tests the cohesive energies of 22 transition metals missed by 0.4 eV per atom on average, and a compound carries its elements' errors in proportion.", "A label such as O1 counts that element's sites, in the structure's order.", "The formation energy is relative to bcc Ba, fcc Pt, black As (not its usual form) and O₂ molecules.", "Our list of phases has no other structure of this formula, so none was compared.", "In our tests on compounds of Rh, Ir, Pd, Pt or Au with oxygen or a halogen, the gap in r²SCAN was typically 30 to 50% narrower than HSE06's, which may itself be too wide."], "structure": {"cell": {"a": 8.154, "b": 5.436, "c": 7.888, "beta": 95.17}, "sites": [["Ba", "2a", 0, 0, 0], ["Pt", "2c", 0, 0, 0.5], ["As", "4i", 0.3732, 0, 0.6948], ["O", "4i", 0.2443, 0, 0.5148], ["O", "4i", 0.312, 0, 0.8899], ["O", "8j", 0.0001, 0.2466, 0.3108]], "relaxed_in": "r²SCAN", "before_relaxation": {"source": "a calculated one, made by putting other elements into a structure from the Materials Project or the Crystallography Open Database and relaxing it with the learned potential PET-OMat", "space_group": "C2/m", "cell": {"a": 8.414, "b": 5.492, "c": 8.029, "beta": 93.72}, "sites": [["Ba", "2a", 0, 0, 0], ["Pt", "2c", 0, 0, 0.5], ["As", "4i", 0.3656, 0, 0.6944], ["O", "4i", 0.2397, 0, 0.5161], ["O", "4i", 0.3065, 0, 0.8918], ["O", "8j", 0.0083, 0.2443, 0.3114]]}}, "values": {"formation_energy_eV_per_atom": -1.571, "energy_above_hull_meV_per_atom": 21, "cohesive_energy_eV_per_atom": 4.59, "band_gap_eV": 1.96, "gap_is_direct": false, "least_direct_gap_eV": 2.17, "density_g_per_cm3": 5.82, "volume_Å3_per_atom": 14.51, "magnetic_order": "none", "formation_energy_with_spin_orbit_eV_per_atom": -1.58, "band_gap_with_spin_orbit_eV": 2.05, "least_direct_gap_with_spin_orbit_eV": 2.23, "dimensions_of_bonding": 3, "is_polar": false, "nearest_neighbours_Å": {"As–O": 1.66, "Pt–O": 1.99, "Ba–O": 2.76}, "neighbours": {"Ba": "10 O (2 at 2.76, 4 at 2.79 and 4 at 3.20 Å)", "Pt": "6 O (2 at 1.99 and 4 at 2.01 Å) [PtO₆ octahedron, angles 84 to 96°]", "As": "4 O (1 at 1.66, 1 at 1.69 and 2 at 1.72 Å) [AsO₄ tetrahedron, angles 105 to 124°]", "O1": "1 As at 1.69 Å and 1 Pt at 1.99 Å (As–O–Pt 127°)", "O2": "1 As at 1.66 Å and 3 Ba (1 at 2.76 and 2 at 3.20 Å)", "O3": "1 As at 1.72 Å, 1 Pt at 2.01 Å (As–O–Pt 126°) and 1 Ba at 2.79 Å"}, "shortest_distances_of_other_pairs_Å": {"Ba–Pt": 3.94}, "lowest_mixture_of_other_formulas": [{"formula": "BaAs2O6", "space_group": "P6_3/mcm", "share_of_atoms": 0.75, "formation_energy_eV_per_atom": -1.915, "structure_is_by_analogy": true}, {"formula": "PtO2", "space_group": "Pnnm", "share_of_atoms": 0.25, "formation_energy_eV_per_atom": -0.625, "structure_is_from": "the Materials Project"}], "energy_above_that_mixture_meV_per_atom": 21}, "notes_on_the_results": {"notes": ["Through its 10 O, Ba shares edges with 6 Ba, 2 Pt and 4 As, and corners with 2 As. Through its 6 O, Pt shares edges with 2 Ba, and corners with 6 As. Through its 4 O, As shares edges with 2 Ba, and corners with 1 Ba and 3 Pt.", "No moments survive from a start with parallel spins.", "The band gap is indirect, from the zone-boundary point k = (1, 0, 0) to the zone-boundary point k = (0.5, 0.5, 0). The least direct gap lies at the zone-boundary point k = (1, 0, 0). Here k is in the reciprocal axes of the conventional cell."]}, "run_times": {"relaxation_and_ground_state": ["The learned potential PET-MAD, first guess at the structure, which DFT may not use (12 atoms): 9 s on 4 vCPUs (Intel Xeon).", "r²SCAN single point, 3 runs (12 atoms): from 10 s (32 k-points) to 24 s (240 k-points) on 4 vCPUs (AMD EPYC), summing to 49 s.", "r²SCAN relaxation (12 atoms, 63 k-points, 6 steps): 21 s on 4 vCPUs (AMD EPYC).", "r²SCAN single point with band energies (12 atoms, 63 k-points, bands at 117 k-points): 8 s on 16 vCPUs (AMD EPYC).", "r²SCAN single point with band energies (12 atoms, 63 k-points, bands at 52 k-points): 14 s on 4 vCPUs (AMD EPYC).", "r²SCAN+SOC single point with band energies (12 atoms, 32 k-points, bands at 12 k-points): 11 s on 16 vCPUs (AMD EPYC).", "Together these used 11 vCPU-minutes."]}}